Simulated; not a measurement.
{"material": "A free film of polar orthorhombic (Pca2₁) HfO2 with (001) faces, 2 layers of cations thick, in a 1×2 cell, at its crystal's own lattice, with 1 × (O²⁻ added on the polarisation's positive face and O²⁻ taken off on its negative one) in the cell", "series": ["A free film of polar orthorhombic (Pca2₁) HfO2 with (001) faces, in a 1×2 cell, at its crystal's own lattice, with 1 × (O²⁻ added on the polarisation's positive face and O²⁻ taken off on its negative one) in the cell. What changes is the thickness.", "A free film of a compound in the phase polar orthorhombic (Pca2₁) with (001) faces, 2 layers of cations thick, in a 1×2 cell, at its crystal's own lattice, with 1 × (O²⁻ added on the polarisation's positive face and O²⁻ taken off on its negative one) in the cell. What changes is the compound."], "method": "Plane-wave PAW DFT in VASP 6.6.1, with static nuclei and a 600 eV cutoff, on a neutral periodic film of Hf8O16 with 14 Å of vacuum and a dipole correction. It was cut from the crystal's r²SCAN+rVV10 structure (indexed on a cell of 5.225, 5.015 and 5.038 Å at 90.0°, 90.0° and 90.0°), with a face of 5.015 × 10.449 Å at 90.0°. Energies are on a 2×1 k-mesh that is shifted off Γ. Levels are on a 2×1 one with Γ, which can miss a band's edge, and so are HSE06's energies, as differences from r²SCAN+rVV10's. One-shot HSE06 is HSE06's energy and levels on r²SCAN+rVV10's orbitals, without self-consistency. There is no vibrational energy, substrate or electrode. The learned potential PET-MAD, with an electrostatic term of ours, relaxed 797 arrangements of a face on 1 cut of the crystal, with the inside held, and then 33 whole films. It also relaxed 13 starts made from the forms that like films take at another thickness or strain, in a smaller cell or in a like compound. This film comes from such a start. With steps from PET-MAD, r²SCAN+rVV10 relaxed 11 structures, and this is the lowest. The others ended +0.76, +2.19, +2.19, +2.19, +2.19, +2.24, +2.24, +2.28, +2.84 and +3.24 eV from it. One that only DFT keeps may have little or no barrier against leaving its phase. No larger cell was searched, and no other phase unless this film or a like one fell into it. Its cations were cut only as they can be in the face's smallest cell. Every atom was free, with no symmetry. The other functionals' values are single points on that structure and on its crystal's. By our own marks, a film keeps its phase if at most a twentieth of its middle layers' bonds break, as few are new, and as vectors they lie within 0.35 Å of the crystal's on average. A bond that moves by over 1.2 Å counts as broken.", "known_errors": ["We have no measured energy for this sort of ending.", "The crystals' ionisation energies in HSE06, one-shot or self-consistent, against 9 from photoemission on oxides and GaN: 7% off on average (our mark is 10%), and 3 are too large in size; the changes between them are 71% off (mark 50%), and 24 of 27 go the right way. This missed our marks.", "A search with twice the effort, from another seed, found a lower form, by over 0.02 J/m², in 3 of 34 films with an ending or moved ions that keep their phase. The largest gain was 0.09 J/m², or 8% of their mean surface energy.", "The records give the forms so found, but a film with no such start may have missed as much.", "In PBEsol, Quantum ESPRESSO's energies for each area differ from VASP's by 1.1% on average, in 82 of our bare films.", "On average over the 348 of our bare HfO2 films that had both, one-shot HSE06 differs from self-consistent HSE06 by 0.3% in the energy for each area, +0.05 eV (+0.6%) in the ionisation energy and +0.13 eV (+2.5%) in the gap.", "Another code, our DFT code, with its own PAW files, puts the polar, antipolar and tetragonal crystals' r²SCAN+rVV10 energies over the monoclinic's within 2.1 meV per cation of VASP's, and within 3.5%."], "doubts": ["Some of these results are doubtful; see the notes after them."], "thickness_at_the_crystal's_density_nm": 0.5, "r²SCAN+rVV10_phase": "Of the 28 bonds that its middle has as cut, it has broken 4, and it has made 4 new. As vectors they lie 0.77 Å from the crystal's. The coordination there is 5.2. So it has left its phase, as it was cut.", "energies": {"about": "The film's energy over that of its crystal, for the area of its two faces, so it's their mean.", "excess_energy_J_per_m2": {"r²SCAN+rVV10": 1.564, "r²SCAN": 1.319, "PBEsol": 1.219, "LDA": 1.462, "one-shot HSE06": 1.158, "HSE06": 1.156, "spread_as_percent_of_the_main_value": 26}, "the_compound's_usual_phase": "monoclinic (P2₁/c)", "the_film's_energy_over_that_phase's_crystal_meV_per_cation": {"r²SCAN+rVV10": 1324.0, "r²SCAN": 1140.3, "PBEsol": 1056.5, "LDA": 1243.6, "one-shot HSE06": 1018.9, "HSE06": 1017.8}, "its_own_crystal's_part_of_that_meV_per_cation": {"r²SCAN+rVV10": 44.8, "r²SCAN": 61.7, "PBEsol": 60.0, "LDA": 48.6, "one-shot HSE06": 71.9, "HSE06": 72.4}, "energy_of_the_change_from_the_bare_film_eV": {"for": "each pair of charges", "r²SCAN+rVV10": -0.935, "r²SCAN": -0.808, "PBEsol": -1.033, "LDA": -1.271, "one-shot HSE06": -0.63, "HSE06": -0.608, "methods_agree_on_the_sign": "yes"}}, "r²SCAN+rVV10_stress": {"about": "The film's stress beyond its crystal's, as the mean of its two faces. It's positive where a face would shrink, and x is along the cell's first axis.", "excess_stress_N_per_m": {"xx": -0.55, "yy": 0.9, "xy": 0.01}}, "r²SCAN+rVV10_polarisation": {"the_crystal's_bound_charge_by_formal_charges": "1.82 e on each face of the cell (56 μC/cm²), positive on the bottom", "opposite_charge_of_the_moved_ions_e": 2}, "levels_eV": {"the_top's_vacuum_over_the_bottom's": {"r²SCAN+rVV10": 0.0, "r²SCAN": 0.0, "PBEsol": 0.0, "LDA": 0.0, "HSE06": 0.0}, "about_the_edges": "Against the vacuum beside each face. The film's own edges are its last filled and first empty levels, wherever in the film they lie.", "the_film's_own_edges": {"r²SCAN+rVV10": {"top": {"ionisation_energy": 8.34, "electron_affinity": 3.79}, "bottom": {"ionisation_energy": 8.34, "electron_affinity": 3.79}, "gap": 4.55}, "one-shot HSE06": {"top": {"ionisation_energy": 9.11, "electron_affinity": 3.36}, "bottom": {"ionisation_energy": 9.11, "electron_affinity": 3.36}, "gap": 5.76}, "HSE06": {"top": {"ionisation_energy": 9.11, "electron_affinity": 3.47}, "bottom": {"ionisation_energy": 9.11, "electron_affinity": 3.47}, "gap": 5.64}}}, "r²SCAN+rVV10_structure": {"about": "Coordinations are Hoppe's effective ones, with their weighted bond lengths. An anion's charge is Bader's, with its hydrogens'. A face's anions are those down to 1.2 Å under its outer layer of cations.", "space_group_within_0.05_A": "Pbcm", "its_cut_leaves_two_like_faces": false, "the_crystal": {"coordination": 6.8, "bond_A": 2.131, "bader_charge_e": 2.66, "anions": ["8 O on 3 cations at 2.10 Å, -1.32 e", "8 O on 4 cations at 2.17 Å, -1.34 e"]}, "layers_of_cations_from_the_top": {"coordination": [5.2, 5.2], "bond_A": [2.062, 2.062], "bader_charge_e": [2.57, 2.57]}, "spacings_between_them_A": [2.253], "their_changes_from_the_crystal's_percent": [-10.6], "each_face's_anions_and_any_foreign_ones_inside": {"top": ["4 O on 2 cations at 1.95 Å, -1.21 e", "4 O on 4 cations at 2.20 Å, -1.36 e"], "bottom": ["4 O on 2 cations at 1.95 Å, -1.21 e", "4 O on 4 cations at 2.20 Å, -1.36 e"]}, "cell_A": [[5.015, 0.0, 0.0], [0.0, 10.449, 0.0], [0.0, 0.0, 18.4]], "fractional_positions": {"O": "0.9740 0.1137 0.6195; 0.5261 0.8861 0.6195; 0.5262 0.6137 0.6195; 0.9739 0.3861 0.6194; 0.0439 0.6269 0.5248; 0.4561 0.3728 0.5248; 0.4562 0.1269 0.5248; 0.0438 0.8729 0.5248; 0.9562 0.1269 0.4752; 0.5438 0.8729 0.4752; 0.5439 0.6269 0.4752; 0.9561 0.3728 0.4752; 0.4738 0.3861 0.3806; 0.0261 0.6137 0.3806; 0.4739 0.1137 0.3805; 0.0260 0.8861 0.3805", "Hf": "0.7500 0.9999 0.5631; 0.7500 0.4999 0.5631; 0.1324 0.2499 0.5594; 0.3676 0.7499 0.5594; 0.8676 0.7499 0.4406; 0.6323 0.2499 0.4406; 0.2500 0.4999 0.4369; 0.2500 0.9999 0.4369"}}, "notes_on_the_results": {"doubts": ["This film has left the phase that it was cut from, so its values are those of the lowest form that was found, and its energy for each area isn't that phase's surface energy. ", "The bare film leaves this phase, so the energy of the change from it includes that, and is only rough. "]}, "run_times": ["a crystal's r²SCAN+rVV10 relaxation in VASP, with steps from PET-MAD, 6 runs (12 atoms): 264 to 519 s each on 8 vCPUs (AMD EPYC).", "a search of the faces with the learned potential PET-MAD, 5 runs (12 to 24 atoms): 170 to 338 s each on 16 vCPUs (AMD EPYC).", "a film's r²SCAN+rVV10 relaxation in VASP, with steps from PET-MAD, 15 runs (24 atoms): 274 to 2,203 s each on 16 vCPUs (AMD EPYC, Intel Xeon).", "relaxations with the learned potential PET-MAD, 6 runs (12 to 24 atoms): 30 to 67 s each on 8 vCPUs (AMD EPYC, Intel Xeon).", "a film's single points in VASP, in r²SCAN+rVV10, r²SCAN, PBEsol and the LDA, with Bader's charges by critic2 (24 atoms): 232 s on 16 vCPUs (Intel Xeon).", "a film's one-shot HSE06 single point in VASP, after one in r²SCAN+rVV10, 2 runs (12 to 24 atoms): 95 to 138 s each on 16 vCPUs (AMD EPYC, Intel Xeon).", "a film's HSE06 single point in VASP, after one in r²SCAN+rVV10, 2 runs (12 to 24 atoms): 303 to 719 s each on 16 vCPUs (AMD EPYC, Intel Xeon).", "a crystal's single points in VASP, in r²SCAN+rVV10, r²SCAN, PBEsol and the LDA, with Bader's charges by critic2, 3 runs (12 to 24 atoms): 144 to 327 s each on 8 vCPUs (AMD EPYC).", "a crystal's one-shot HSE06 single point in VASP, after one in r²SCAN+rVV10, 4 runs (12 to 24 atoms): 109 to 200 s each on 8 vCPUs (AMD EPYC).", "a crystal's HSE06 single point in VASP, after one in r²SCAN+rVV10, 3 runs (12 to 24 atoms): 583 to 1,399 s each on 32 vCPUs (AMD EPYC).", "a crystal's r²SCAN+rVV10 relaxation in VASP, with steps from PET-MAD, 3 runs (12 to 24 atoms): 415 to 482 s each on 16 vCPUs (AMD EPYC).", "a crystal's single points in VASP, in r²SCAN+rVV10, r²SCAN, PBEsol and the LDA, with Bader's charges by critic2 (12 atoms): 176 s on 16 vCPUs (AMD EPYC).", "a film's r²SCAN+rVV10 relaxation in VASP, with steps from PET-MAD, 5 runs (12 atoms): 164 to 1,021 s each on 8 vCPUs (AMD EPYC, Intel Xeon).", "a film's single points in VASP, in r²SCAN+rVV10, r²SCAN, PBEsol and the LDA, with Bader's charges by critic2 (12 atoms): 180 s on 8 vCPUs (Intel Xeon).", "a crystal's HSE06 single point in VASP, after one in r²SCAN+rVV10 (12 atoms): 427 s on 16 vCPUs (AMD EPYC)."]}